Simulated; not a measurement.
{"formula": "Mg2PN3", "space_group": "Cmc2_1", "property": "point defect", "of": {"defect": "Nd on Mg's site"}, "method": {"name": "HSE06 supercell at one k-point, with the atoms held where r²SCAN left them after a search in PBEsol, and corrected for its size, with the 4f electrons of Nd held in the core, as many as Nd³⁺ has", "program": "VASP 6.6.1, with our DFT code for the band gap and the permittivities, and pydefect 0.10.1 for the correction", "known_error": "This sort of defect wasn't checked systematically, but donors' levels deeper than 0.1 eV were 0.3 eV from measured ones on average, and anion vacancies' 0.5 eV; any level at which the 4f shell of Nd gains or loses an electron is missing, and so is any charge that needs one."}, "notes": ["Charges from +1 to −3 were calculated, in a supercell of 72 atoms whose images lie 9.7 Å apart. There, at one mean-value k-point, away from Γ, VASP relaxed 17 defect structures with PBEsol, and then, with r²SCAN, the best at each charge that the defect held. A relaxation stops, often at its first step in the second functional, once it is predicted to gain under 4 meV more in the first or 8 meV in the second, and that gain is counted. One that runs out of steps may have up to 50 meV left. The size correction (after Kumagai and Oba) uses a static permittivity of 7.4 to 12.8 by axis.", "Only the nearest neighbours are listed, so longer bonds may be left out.", "The remaining notes are on the crystal's structure and ground state.", "The gap in r²SCAN is typically 20 to 30% too narrow, by our tests."], "caution": "Some of these results are doubtful; see the notes after them.", "structure": {"cell": {"a": 9.723, "b": 5.653, "c": 4.708}, "sites": [["Mg", "8b", 0.1633, 0.1662, 0], ["P", "4a", 0, 0.338, 0.478], ["N", "4a", 0, 0.3901, 0.1236], ["N", "8b", 0.1405, 0.1968, 0.5498]], "relaxed_in": "r²SCAN", "starting_structure": "a calculated one from the Materials Project"}, "values": {"host_band_gap_eV": 5.06, "stable_charges": [1, 0, -1, -3], "transition_levels": [{"charges": "+1/0", "above_valence_band_eV": 4.0, "below_conduction_band_eV": 1.06}, {"charges": "0/-1", "above_valence_band_eV": 4.14, "below_conduction_band_eV": 0.92}, {"charges": "-1/-3", "above_valence_band_eV": 4.93, "below_conduction_band_eV": 0.13}]}, "ground_state": {"method": "r²SCAN", "program": "our DFT code", "energy_above_hull_meV_per_atom": 0, "magnetic_order": "none"}, "notes_on_the_results": {"notes": ["VASP then ran HSE06 on five of the defect's structures and on the perfect cell, with the atoms held. Those are the states that were stable in r²SCAN or might become so, and the hybrid hasn't tested any other charge. The valence-band top is the perfect cell's highest level, moved by r²SCAN's step from its k-point to the true top, and the gap of 5.1 eV is HSE06's by our DFT code.", "As the Fermi level rises through the gap, the defect's charge goes from +1 to 0, then −1, then −3. (+1/0) lies 4.00 eV above the valence-band top and 1.06 eV below the conduction-band bottom. (0/−1) lies 4.14 eV above the valence-band top and 0.92 eV below the conduction-band bottom. (−1/−3) lies 4.93 eV above the valence-band top and 0.13 eV below the conduction-band bottom. It takes more than one electron at once (negative U), and there the charge −2 lies 0.28 eV higher.", "Counting from the valence-band top, the study from r²SCAN's energies, in the same gap, has (+1/0) at 4.03 eV; (0/−1) at 4.10 eV; (−1/−3) at 4.93 eV.", "At a charge of +1, it has 5 N at 2.26 to 2.53 Å, where Mg had 5 N at 2.07 to 2.60 Å. At a charge of 0, with one unpaired electron and 75% of the atoms' spin on one Nd, it has 5 N at 2.29 to 2.60 Å, where Mg had 5 N at 2.07 to 2.60 Å. At a charge of −1, it has 5 N at 2.30 to 2.62 Å and 1 P at 2.70 Å, where Mg had 5 N at 2.07 to 2.60 Å. At a charge of −3, it has 5 N at 2.39 to 2.65 Å and 2 P at 2.69 Å, where Mg had 5 N at 2.07 to 2.60 Å.", "The 4f electrons of Nd are held in the core, so any band edge, level or trapping that they would bring is left out. That near the conduction-band bottom, and at so high a charge, (−1/−3) may not lie in the gap at all, given the error of the correction for the cell's size.", "The charge 0 is stable by only 0.07 eV, which is within this method's error, so it may not be stable at all. HSE06 often makes so wide a gap too narrow, by a few tenths of an eV or, in the widest, by over 2 eV, so levels may lie further from one edge or both than is given, and one just inside the true gap may be missed."]}, "run_times": {"this_property": ["Our DFT code, r²SCAN single point (12 atoms, 72 k-points): 4 s on 4 vCPUs (AMD EPYC).", "Our DFT code, HSE06 single point with band energies (12 atoms, 48 k-points, bands at 5 k-points): 20 s on 16 vCPUs (AMD EPYC).", "Our DFT code, r²SCAN single point with band energies (12 atoms, 126 k-points, bands at 4 k-points): 8 s on 4 vCPUs (AMD EPYC).", "Our DFT code, r²SCAN DFPT Γ-point phonons, permittivity and Born charges with their ground state (12 atoms, 72 k-points, further k-points of its own for the field's response): 19 s on 16 vCPUs (Intel Xeon).", "pydefect, finite-size charge corrections, 22 runs: 2 to 3 s each on 4 vCPUs, summing to 45 s.", "Its runs, timed or not, include those on the perfect crystal, and the semilocal search for the defect's structures."]}}